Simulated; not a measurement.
{"formula": "AgCrF4", "space_group": "Cmmm", "property": "effective masses", "method": {"name": "r²SCAN+U without spin–orbit coupling or phonons, as the bare bands' conductivity masses, averaged over each edge's carriers at 300 K", "program": "The DFT code and BoltzTraP2 26.3.1"}, "notes": ["A carrier's mass is the harmonic mean over directions.", "The distance to the next band is the least at one k-point, among the states within 0.1 eV of the edge.", "A density-of-states mass is that of one band with both spins which would hold as many carriers.", "The moments are held in their order, which a real crystal may have lost at 300 K. Another order, even of nearly the same energy, can halve or double a heavy mass.", "Values are capped at 50 mₑ. A heavier mass is only rough, and the interpolation's noise can make it far too light.", "These masses can depend strongly on the U, and with the same U two codes differed by a quarter in one of our tests. Real carriers in such a crystal may hop as small polarons, which are left out.", "Coordinates of k are in the reciprocal axes of the conventional cell.", "The remaining notes are on the crystal's structure and ground state.", "In our tests on five chlorides and bromides, the gap in r²SCAN with a U was up to 1.5 eV too narrow. We have tested no fluoride, whose gap may be several eV too narrow.", "r²SCAN+U can choose the wrong magnetic order, or give one to a crystal that really has none."], "caution": "Some of these results are doubtful; see the notes after them.", "values": {"electron_mass_mₑ": 1.3, "electron_masses_by_direction_mₑ": {"along a": 0.88, "along c": 1.6, "along b": 1.6}, "electron_density_of_states_mass_mₑ": 0.77, "effective_density_of_conduction_states_at_300_K_per_cm3": 1.7e+19, "conduction_bottom_at": "zone-boundary point k = (0, 1, 0)", "distance_to_the_next_conduction_band_of_its_spin_eV": 0.64, "distance_to_the_conduction_bottom_of_the_other_spin_eV": 0.66, "hole_mass_mₑ": 3.1, "hole_masses_by_direction_mₑ": {"along a": 1.3, "along c": 4.2, "along b": "over 50"}, "hole_density_of_states_mass_mₑ": 5.4, "effective_density_of_valence_states_at_300_K_per_cm3": 3.2e+20, "valence_top_at": "Γ", "distance_to_the_next_valence_band_of_its_spin_eV": 0.48, "distance_to_the_valence_top_of_the_other_spin_eV": 0.24}, "structure": {"cell": {"a": 7.428, "b": 7.587, "c": 3.022}, "sites": [["Ag", "2a", 0, 0, 0], ["Cr", "2c", 0.5, 0, 0.5], ["F", "4h", 0.2478, 0, 0.5], ["F", "4i", 0, 0.3363, 0]], "relaxed_in": "r²SCAN+U (U = 1 eV on Cr)", "starting_structure": "a calculated one from the Alexandria database"}, "ground_state": {"method": "r²SCAN+U", "program": "dft", "energy_above_hull_meV_per_atom": 62, "magnetic_order": "ferromagnetic", "kind_of_order_is_decided_in_this_method": false}, "notes_on_the_results": {"notes": ["The valence band comes within 0.02 eV of its top at the zone-boundary point k = (0, 1, 0) too.", "Holes, whose edge lies at Γ: 1.34 mₑ along a, 4.23 along c and 24000 along b, with a harmonic mean of 3.05. Their band comes within 0.02 eV of that edge at the zone-boundary point k = (0, 1, 0), where the gap counts as direct. Their density-of-states mass, that of one band with both spins which would hold as many carriers as all their valleys do, is 5.44 mₑ. At the edge's own wavevector, the next band of its spin lies 0.50 eV lower. Among the states within 0.1 eV of the edge, that vertical distance falls to about 0.48 eV. The other spin's edge lies about 0.24 eV lower.", "The gap of these bands, 2.30 eV, is well under HSE06's, 3.86, but HSE06 can overstate the gaps of such compounds, so either may be the nearer.", "The remaining notes are on the crystal's structure and ground state.", "Another structure of this formula, one from OQMD in space group Pmna, lies 32 meV per atom below the crystal.", "The magnetic order is undecided, since the lowest states are too close to rank with confidence.", "The gap depends on the order: in r²SCAN+U and on the same k-points, another state, with opposed spins and no net moment, has a gap that is 0.30 eV wider."], "on_the_method": {"known_error": "We have no test on magnets or on bands as narrow as its holes', whose masses depend strongly on the functional and the U, and whose real carriers often hop as small polarons."}}, "run_times": {"this_property": ["r²SCAN+U single point with band energies, 2 runs (6 atoms, 448 k-points, spin-polarised): 7 s (bands at 1 k-point) and 10 s (bands at 105 k-points) on 4 vCPUs (AMD EPYC).", "r²SCAN+U single point with band energies, 4 runs (6 atoms, 448 k-points, spin-polarised): from 7 s (bands at 250 k-points) to 23 s (bands at 320 k-points) on 16 vCPUs (Intel Xeon), summing to 51 s.", "BoltzTraP2, band interpolation and Boltzmann transport (6 atoms, 5 bands, 607 irreducible k-points): 8 s on 4 vCPUs (AMD EPYC).", "Together these used 15 vCPU-minutes."]}}